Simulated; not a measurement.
{"material": "amorphous Mg₀.₇Ga₀.₃O₁.₁₅ on 3C-SiC", "family": "amorphous insulators on silicon, germanium and other cubic channels", "design": {"channel": "3C-SiC", "host": "Mg", "guest": "Ga", "share": 0.3, "nitrogen": 0}, "what": "one periodic stack of amorphous Mg₀.₇Ga₀.₃O₁.₁₅ and 3C-SiC(001), with two interfaces", "formula": "Ga14Mg33C60O74Si70", "method": "A stack is periodic, with two abrupt interfaces on 3C-SiC(001), and has no native oxide, interlayer, hydrogen or fixed charge. Both of the channel's faces end in Si. The insulator has just enough extra anions to take the electrons of the faces' cut bonds. The insulator was melted and quenched between the faces by the learned potential PET-MAD, with every mass set to 25 u, under restraints that keep the channel whole, its back bonds free of anions, the anions apart and the film unpolarised. Then r²SCAN relaxed it for up to about eight steps at one k-point, with the channel's inner planes held, and lined up the two sides by the potentials at their atoms. The insulator's edges are medians over 6 cells of the glass alone, which PET-MAD quenched and r²SCAN relaxed. They are from PBE0 with 1/ε∞ of exact exchange, in one snapshot of PET-MAD's zero-point and 300 K vibrations. The channel's edges are HSE06's at r²SCAN's lattice, with the valence edge raised as spin–orbit coupling raises r²SCAN's. The code is our DFT code, but for the channel's lattice and spin–orbit shift and the glass's ε∞, which are VASP's.", "check_against_measurements": {"summary": "This method failed its check, against internal photoemission from one group on 12 channels and photoemission from seven groups on silicon. Between channels, a change in the insulator's conduction edge over the channel's valence edge was 0.68 eV off (root mean square), where 0.5 was allowed and predicting no change gives 0.70. A change of insulator was 0.69 eV off for electrons, against 0.64, and 0.87 for holes, against 0.92. Without silica, both were about twice as far off as predicting no change. Against internal photoemission, the conduction edges of insulators other than silica lay 0.5 eV too low on silicon, on average, and 0.5 eV too high on germanium. Barriers for holes were 0.7 eV too high on average, and Al₂O₃'s and HfO₂'s on silicon 0.9 to 2.3 eV too high. Nine of the alloy channels weren't compared, SiGe among them. The channel's gap, which the barrier for electrons subtracts, is unchecked, as are the density, the permittivity and the bonds.", "properties": {}}, "caveats": ["The potential feels no long-range field, and it sets where the ions near the interface end up, and so the interface's dipole. Melting eight pairs again in r²SCAN moved their mean barriers by up to 0.7 eV, and the standard errors leave that out.", "A stack has a gap if r²SCAN gives it over 0.3 eV at its one k-point. The others are averaged in, and the mean is unsound if they are the majority.", "By our own rule, a cell is partly crystallised if its cations' strongest Bragg peak is over half a perfect crystal's. Glassy ones have 0.15 to 0.4 of it, and some lie between.", "The hybrid's gaps of these glasses can miss those of real films by about 2 eV either way. Silica's is 9.9 eV against a measured 8.9 (Afanas'ev and Stesmans, 2000)."], "this_stack": {"electron_barrier_ev": 2.099, "hole_barrier_ev": 1.025, "r2scan_gap_at_one_k_point_ev": 1.742}, "mean_of_all_stacks": {"electron_barrier_ev": 2.11, "hole_barrier_ev": 1.013, "percent_with_a_gap": 100.0}, "partly_crystallised": false, "strongest_bragg_peak_of_the_cations": 0.442, "mean_atom_of_the_channel_faces": {"bonds_to_insulator_anions": 2.05, "bonds_to_insulator_cations": 0.1, "bonds_along_the_face": 0.0, "share_with_under_four_bonds": 0.0}, "largest_force_left_ev_angstrom": 0.11, "quench_ps": 13.8, "structure_from_learned_potential": {"lattice_angstrom": [[8.708, 4.354, 0.0], [-4.354, 8.708, 0.0], [0.0, 0.0, 31.207]], "sites_fractional": [["Si", 0.0139, 0.0064, 0.4151], ["Si", 0.2962, 0.1034, 0.4178], ["Si", 0.171, 0.3969, 0.4233], ["Si", 0.5265, 0.5065, 0.4175], ["Si", 0.3687, 0.7905, 0.4233], ["Si", 0.7317, 0.8949, 0.4211], ["Si", 0.6019, 0.1768, 0.4342], ["Si", 0.8838, 0.2976, 0.4124], ["Si", 0.8122, 0.6019, 0.4129], ["Si", 0.0862, 0.6971, 0.4141], ["C", 0.2432, 0.2564, 0.3861], ["C", 0.3471, 0.9468, 0.3863], ["C", 0.4514, 0.655, 0.3859], ["C", 0.5501, 0.3465, 0.3872], ["C", 0.6517, 0.0425, 0.39], ["C", 0.7576, 0.7527, 0.382], ["C", 0.8502, 0.4506, 0.3798], ["C", 0.9492, 0.1495, 0.3816], ["C", 0.0495, 0.8518, 0.3816], ["C", 0.1466, 0.5451, 0.3842], ["Si", 0.0998, 0.2023, 0.3481], ["Si", 0.2021, 0.8998, 0.3481], ["Si", 0.3015, 0.5978, 0.3496], ["Si", 0.4006, 0.3024, 0.3513], ["Si", 0.5015, 0.9971, 0.3516], ["Si", 0.5999, 0.7039, 0.3489], ["Si", 0.6943, 0.3975, 0.3487], ["Si", 0.7955, 0.0974, 0.3494], ["Si", 0.9018, 0.8021, 0.3466], ["Si", 0.0006, 0.4985, 0.3469], ["C", 0.15, 0.05, 0.3139], ["C", 0.45, 0.15, 0.3139], ["C", 0.35, 0.45, 0.3139], ["C", 0.65, 0.55, 0.3139], ["C", 0.55, 0.85, 0.3139], ["C", 0.85, 0.95, 0.3139], ["C", 0.75, 0.25, 0.3139], ["C", 0.05, 0.35, 0.3139], ["C", 0.95, 0.65, 0.3139], ["C", 0.25, 0.75, 0.3139], ["Si", 0.0, 0.0, 0.279], ["Si", 0.3, 0.1, 0.279], ["Si", 0.2, 0.4, 0.279], ["Si", 0.5, 0.5, 0.279], ["Si", 0.4, 0.8, 0.279], ["Si", 0.7, 0.9, 0.279], ["Si", 0.6, 0.2, 0.279], ["Si", 0.9, 0.3, 0.279], ["Si", 0.8, 0.6, 0.279], ["Si", 0.1, 0.7, 0.279], ["C", 0.25, 0.25, 0.2442], ["C", 0.35, 0.95, 0.2442], ["C", 0.45, 0.65, 0.2442], ["C", 0.55, 0.35, 0.2442], ["C", 0.65, 0.05, 0.2442], ["C", 0.75, 0.75, 0.2442], ["C", 0.85, 0.45, 0.2442], ["C", 0.95, 0.15, 0.2442], ["C", 0.05, 0.85, 0.2442], ["C", 0.15, 0.55, 0.2442], ["Si", 0.1, 0.2, 0.2093], ["Si", 0.2, 0.9, 0.2093], ["Si", 0.3, 0.6, 0.2093], ["Si", 0.4, 0.3, 0.2093], ["Si", 0.5, 1.0, 0.2093], ["Si", 0.6, 0.7, 0.2093], ["Si", 0.7, 0.4, 0.2093], ["Si", 0.8, 0.1, 0.2093], ["Si", 0.9, 0.8, 0.2093], ["Si", 1.0, 0.5, 0.2093], ["C", 0.15, 0.05, 0.1744], ["C", 0.45, 0.15, 0.1744], ["C", 0.35, 0.45, 0.1744], ["C", 0.65, 0.55, 0.1744], ["C", 0.55, 0.85, 0.1744], ["C", 0.85, 0.95, 0.1744], ["C", 0.75, 0.25, 0.1744], ["C", 0.05, 0.35, 0.1744], ["C", 0.95, 0.65, 0.1744], ["C", 0.25, 0.75, 0.1744], ["Si", 0.0, 0.0, 0.1395], ["Si", 0.3, 0.1, 0.1395], ["Si", 0.2, 0.4, 0.1395], ["Si", 0.5, 0.5, 0.1395], ["Si", 0.4, 0.8, 0.1395], ["Si", 0.7, 0.9, 0.1395], ["Si", 0.6, 0.2, 0.1395], ["Si", 0.9, 0.3, 0.1395], ["Si", 0.8, 0.6, 0.1395], ["Si", 0.1, 0.7, 0.1395], ["C", 0.25, 0.25, 0.1046], ["C", 0.35, 0.95, 0.1046], ["C", 0.45, 0.65, 0.1046], ["C", 0.55, 0.35, 0.1046], ["C", 0.65, 0.05, 0.1046], ["C", 0.75, 0.75, 0.1046], ["C", 0.85, 0.45, 0.1046], ["C", 0.95, 0.15, 0.1046], ["C", 0.05, 0.85, 0.1046], ["C", 0.15, 0.55, 0.1046], ["Si", 0.096, 0.1995, 0.0685], ["Si", 0.2024, 0.9009, 0.068], ["Si", 0.3023, 0.5998, 0.0712], ["Si", 0.3985, 0.2958, 0.07], ["Si", 0.4956, 0.998, 0.0685], ["Si", 0.5991, 0.7002, 0.0714], ["Si", 0.7018, 0.3996, 0.0704], ["Si", 0.8032, 0.102, 0.0691], ["Si", 0.8998, 0.8022, 0.0714], ["Si", 0.9978, 0.5016, 0.0717], ["C", 0.144, 0.0502, 0.0298], ["C", 0.4419, 0.1461, 0.0311], ["C", 0.351, 0.4486, 0.0375], ["C", 0.6495, 0.5513, 0.0371], ["C", 0.5495, 0.8448, 0.0353], ["C", 0.8509, 0.9488, 0.035], ["C", 0.7546, 0.2528, 0.0324], ["C", 0.0438, 0.3564, 0.0357], ["C", 0.9491, 0.652, 0.0375], ["C", 0.2576, 0.7465, 0.0344], ["Si", 0.9986, 0.9691, 0.9965], ["Si", 0.2809, 0.1226, 0.9924], ["Si", 0.1966, 0.4123, 0.0051], ["Si", 0.5041, 0.4855, 0.0038], ["Si", 0.4147, 0.7717, 0.9978], ["Si", 0.6952, 0.9073, 0.0032], ["Si", 0.6, 0.1976, 0.0012], ["Si", 0.8959, 0.3328, 0.9973], ["Si", 0.7935, 0.6189, 0.005], ["Si", 0.1048, 0.6882, 0.0045], ["O", 0.4292, 0.8131, 0.4714], ["Mg", 0.9378, 0.7151, 0.6508], ["O", 0.3205, 0.7209, 0.7702], ["O", 0.6165, 0.8799, 0.7845], ["O", 0.7693, 0.9363, 0.7124], ["O", 0.7527, 0.8701, 0.8729], ["O", 0.5679, 0.6394, 0.8375], ["O", 0.129, 0.8672, 0.5382], ["O", 0.4769, 0.522, 0.619], ["O", 0.6361, 0.1013, 0.4827], ["O", 0.882, 0.9614, 0.4449], ["O", 0.9417, 0.6507, 0.9036], ["O", 0.9634, 0.5395, 0.5407], ["Ga", 0.9062, 0.2461, 0.8351], ["Mg", 0.8149, 0.3297, 0.6598], ["Mg", 0.3872, 0.5628, 0.8141], ["O", 0.3024, 0.6467, 0.5412], ["O", 0.9497, 0.2898, 0.9506], ["Mg", 0.7667, 0.5718, 0.5638], ["O", 0.2903, 0.2722, 0.6988], ["O", 0.0505, 0.2722, 0.5509], ["Mg", 0.0572, 0.708, 0.8582], ["O", 0.206, 0.3829, 0.6199], ["O", 0.6878, 0.8264, 0.4658], ["Mg", 0.5572, 0.3827, 0.5759], ["Mg", 0.805, 0.9328, 0.5054], ["Mg", 0.0365, 0.4, 0.504], ["Mg", 0.4417, 0.1831, 0.8094], ["Mg", 0.1106, 0.6707, 0.7709], ["O", 0.073, 0.2187, 0.8684], ["O", 0.4463, 0.5251, 0.4613], ["Ga", 0.4193, 0.6506, 0.7244], ["Ga", 0.5924, 0.828, 0.8419], ["O", 0.2921, 0.073, 0.7838], ["Ga", 0.3623, 0.4947, 0.5117], ["O", 0.9487, 0.6478, 0.4416], ["O", 0.252, 0.066, 0.9437], ["Mg", 0.1213, 0.0863, 0.8168], ["O", 0.2993, 0.5979, 0.6788], ["Ga", 0.0219, 0.7145, 0.5525], ["O", 0.0371, 0.2762, 0.7923], ["Mg", 0.9196, 0.0462, 0.6798], ["O", 0.2996, 0.8505, 0.6233], ["Ga", 0.6221, 0.5803, 0.6528], ["O", 0.4588, 0.6199, 0.9768], ["O", 0.3998, 0.9229, 0.7116], ["Mg", 0.4091, 0.9039, 0.7773], ["Mg", 0.7384, 0.0924, 0.7541], ["O", 0.4489, 0.953, 0.8519], ["Mg", 0.3675, 0.9554, 0.9072], ["O", 0.085, 0.6651, 0.6076], ["Mg", 0.1218, 0.9385, 0.6015], ["Mg", 0.1464, 0.2046, 0.6541], ["O", 0.4554, 0.4847, 0.7515], ["Mg", 0.2863, 0.0875, 0.721], ["O", 0.1264, 0.0287, 0.6878], ["O", 0.6489, 0.0503, 0.9771], ["O", 0.1513, 0.0529, 0.443], ["O", 0.148, 0.549, 0.9776], ["Ga", 0.878, 0.904, 0.8293], ["Mg", 0.3036, 0.6465, 0.6078], ["O", 0.055, 0.8187, 0.9765], ["O", 0.5202, 0.1712, 0.5868], ["Mg", 0.5853, 0.8988, 0.6863], ["Ga", 0.1141, 0.5542, 0.6903], ["O", 0.9515, 0.1983, 0.6354], ["Ga", 0.5737, 0.0865, 0.5372], ["O", 0.7601, 0.0416, 0.5569], ["O", 0.2398, 0.282, 0.9765], ["O", 0.8348, 0.781, 0.5482], ["O", 0.6783, 0.5562, 0.4404], ["O", 0.0147, 0.3419, 0.4424], ["Mg", 0.0704, 0.1513, 0.9251], ["O", 0.4113, 0.8656, 0.9574], ["O", 0.5923, 0.9198, 0.6248], ["Mg", 0.374, 0.4029, 0.6588], ["O", 0.0604, 0.9109, 0.8485], ["Mg", 0.8984, 0.4612, 0.9136], ["O", 0.1156, 0.4828, 0.7446], ["O", 0.8466, 0.0816, 0.8107], ["O", 0.9276, 0.9078, 0.6271], ["O", 0.8956, 0.7359, 0.7987], ["Mg", 0.9375, 0.3718, 0.746], ["Ga", 0.6243, 0.3853, 0.7411], ["Mg", 0.153, 0.383, 0.8347], ["O", 0.4282, 0.1563, 0.4446], ["O", 0.7557, 0.6744, 0.6233], ["O", 0.8316, 0.4845, 0.9761], ["Ga", 0.7614, 0.8822, 0.5978], ["O", 0.6316, 0.4089, 0.6812], ["Ga", 0.4207, 0.9956, 0.6039], ["O", 0.3732, 0.341, 0.5429], ["Mg", 0.7501, 0.5525, 0.8236], ["Mg", 0.585, 0.6713, 0.4885], ["O", 0.9577, 0.4896, 0.6648], ["Mg", 0.8712, 0.205, 0.5788], ["Mg", 0.7489, 0.7685, 0.7495], ["O", 0.7712, 0.3808, 0.5934], ["O", 0.2119, 0.4341, 0.4727], ["O", 0.7691, 0.4837, 0.7649], ["Mg", 0.224, 0.8499, 0.6834], ["O", 0.84, 0.2243, 0.716], ["O", 0.1735, 0.5833, 0.8302], ["Mg", 0.0179, 0.4525, 0.6018], ["O", 0.0628, 0.7338, 0.7049], ["O", 0.752, 0.7635, 0.9761], ["Ga", 0.23, 0.2645, 0.5719], ["O", 0.5527, 0.3447, 0.9769], ["Mg", 0.2828, 0.3675, 0.7537], ["Ga", 0.3104, 0.8262, 0.5205], ["O", 0.8252, 0.396, 0.8586], ["O", 0.4376, 0.9453, 0.5453], ["O", 0.5904, 0.6972, 0.7017], ["O", 0.2156, 0.7424, 0.4431], ["O", 0.5842, 0.2188, 0.7674], ["O", 0.3391, 0.3529, 0.8167], ["O", 0.9409, 0.0168, 0.9504], ["Mg", 0.8723, 0.8265, 0.9223], ["O", 0.2452, 0.1041, 0.6032], ["O", 0.7538, 0.2651, 0.442], ["O", 0.5905, 0.5441, 0.5352]]}, "structure_after_r2scan": {"lattice_angstrom": [[8.708, 4.354, 0.0], [-4.354, 8.708, 0.0], [0.0, 0.0, 31.207]], "sites_fractional": [["Si", 0.0151, 0.0066, 0.4145], ["Si", 0.297, 0.1029, 0.4172], ["Si", 0.1713, 0.3962, 0.4217], ["Si", 0.527, 0.5059, 0.4181], ["Si", 0.3716, 0.791, 0.4233], ["Si", 0.7325, 0.8946, 0.4228], ["Si", 0.6035, 0.1754, 0.4335], ["Si", 0.8855, 0.2979, 0.4121], ["Si", 0.8141, 0.602, 0.4123], ["Si", 0.0888, 0.6971, 0.4138], ["C", 0.2435, 0.2559, 0.3854], ["C", 0.3479, 0.9464, 0.3859], ["C", 0.4516, 0.654, 0.3861], ["C", 0.55, 0.3476, 0.3869], ["C", 0.6525, 0.0403, 0.39], ["C", 0.7577, 0.7537, 0.3822], ["C", 0.8517, 0.4504, 0.3794], ["C", 0.95, 0.1494, 0.3812], ["C", 0.0503, 0.8516, 0.3813], ["C", 0.1473, 0.5453, 0.3835], ["Si", 0.0999, 0.2023, 0.348], ["Si", 0.2026, 0.8996, 0.3483], ["Si", 0.3023, 0.5982, 0.3498], ["Si", 0.4012, 0.3027, 0.3513], ["Si", 0.5023, 0.9969, 0.352], ["Si", 0.6005, 0.7039, 0.3494], ["Si", 0.6947, 0.398, 0.349], ["Si", 0.7957, 0.0966, 0.3498], ["Si", 0.9016, 0.8025, 0.347], ["Si", 0.0011, 0.4985, 0.3468], ["C", 0.15, 0.05, 0.3139], ["C", 0.45, 0.15, 0.3139], ["C", 0.35, 0.45, 0.3139], ["C", 0.65, 0.55, 0.3139], ["C", 0.55, 0.85, 0.3139], ["C", 0.85, 0.95, 0.3139], ["C", 0.75, 0.25, 0.3139], ["C", 0.05, 0.35, 0.3139], ["C", 0.95, 0.65, 0.3139], ["C", 0.25, 0.75, 0.3139], ["Si", 0.0, 0.0, 0.279], ["Si", 0.3, 0.1, 0.279], ["Si", 0.2, 0.4, 0.279], ["Si", 0.5, 0.5, 0.279], ["Si", 0.4, 0.8, 0.279], ["Si", 0.7, 0.9, 0.279], ["Si", 0.6, 0.2, 0.279], ["Si", 0.9, 0.3, 0.279], ["Si", 0.8, 0.6, 0.279], ["Si", 0.1, 0.7, 0.279], ["C", 0.25, 0.25, 0.2442], ["C", 0.35, 0.95, 0.2442], ["C", 0.45, 0.65, 0.2442], ["C", 0.55, 0.35, 0.2442], ["C", 0.65, 0.05, 0.2442], ["C", 0.75, 0.75, 0.2442], ["C", 0.85, 0.45, 0.2442], ["C", 0.95, 0.15, 0.2442], ["C", 0.05, 0.85, 0.2442], ["C", 0.15, 0.55, 0.2442], ["Si", 0.1, 0.2, 0.2093], ["Si", 0.2, 0.9, 0.2093], ["Si", 0.3, 0.6, 0.2093], ["Si", 0.4, 0.3, 0.2093], ["Si", 0.5, 1.0, 0.2093], ["Si", 0.6, 0.7, 0.2093], ["Si", 0.7, 0.4, 0.2093], ["Si", 0.8, 0.1, 0.2093], ["Si", 0.9, 0.8, 0.2093], ["Si", 1.0, 0.5, 0.2093], ["C", 0.15, 0.05, 0.1744], ["C", 0.45, 0.15, 0.1744], ["C", 0.35, 0.45, 0.1744], ["C", 0.65, 0.55, 0.1744], ["C", 0.55, 0.85, 0.1744], ["C", 0.85, 0.95, 0.1744], ["C", 0.75, 0.25, 0.1744], ["C", 0.05, 0.35, 0.1744], ["C", 0.95, 0.65, 0.1744], ["C", 0.25, 0.75, 0.1744], ["Si", 0.0, 0.0, 0.1395], ["Si", 0.3, 0.1, 0.1395], ["Si", 0.2, 0.4, 0.1395], ["Si", 0.5, 0.5, 0.1395], ["Si", 0.4, 0.8, 0.1395], ["Si", 0.7, 0.9, 0.1395], ["Si", 0.6, 0.2, 0.1395], ["Si", 0.9, 0.3, 0.1395], ["Si", 0.8, 0.6, 0.1395], ["Si", 0.1, 0.7, 0.1395], ["C", 0.25, 0.25, 0.1046], ["C", 0.35, 0.95, 0.1046], ["C", 0.45, 0.65, 0.1046], ["C", 0.55, 0.35, 0.1046], ["C", 0.65, 0.05, 0.1046], ["C", 0.75, 0.75, 0.1046], ["C", 0.85, 0.45, 0.1046], ["C", 0.95, 0.15, 0.1046], ["C", 0.05, 0.85, 0.1046], ["C", 0.15, 0.55, 0.1046], ["Si", 0.0963, 0.1997, 0.0683], ["Si", 0.2027, 0.9003, 0.0677], ["Si", 0.3028, 0.5999, 0.0707], ["Si", 0.3986, 0.2958, 0.0698], ["Si", 0.4962, 0.9973, 0.0683], ["Si", 0.599, 0.6999, 0.0709], ["Si", 0.7025, 0.3996, 0.07], ["Si", 0.8034, 0.1015, 0.0687], ["Si", 0.9, 0.8019, 0.0709], ["Si", 0.9976, 0.5014, 0.0714], ["C", 0.1453, 0.0504, 0.0299], ["C", 0.4432, 0.1462, 0.0314], ["C", 0.3513, 0.4478, 0.0373], ["C", 0.6497, 0.5508, 0.0367], ["C", 0.5494, 0.8443, 0.0345], ["C", 0.8511, 0.9486, 0.0345], ["C", 0.7556, 0.2527, 0.0321], ["C", 0.0441, 0.3563, 0.0356], ["C", 0.9491, 0.6515, 0.0371], ["C", 0.258, 0.7464, 0.0337], ["Si", 0.0002, 0.9706, 0.9965], ["Si", 0.2842, 0.1225, 0.993], ["Si", 0.1969, 0.4116, 0.0049], ["Si", 0.5042, 0.4842, 0.0034], ["Si", 0.4158, 0.7702, 0.9961], ["Si", 0.6956, 0.9064, 0.0024], ["Si", 0.6008, 0.1972, 0.0011], ["Si", 0.8975, 0.3324, 0.9966], ["Si", 0.7937, 0.6176, 0.0044], ["Si", 0.1048, 0.6878, 0.0041], ["O", 0.4361, 0.8122, 0.4707], ["Mg", 0.9627, 0.7165, 0.6544], ["O", 0.35, 0.7164, 0.7714], ["O", 0.6413, 0.8851, 0.7839], ["O", 0.7972, 0.9285, 0.7119], ["O", 0.7789, 0.8747, 0.8726], ["O", 0.5984, 0.6452, 0.8365], ["O", 0.1525, 0.8668, 0.5411], ["O", 0.5039, 0.5179, 0.6194], ["O", 0.6377, 0.1005, 0.4809], ["O", 0.8849, 0.9616, 0.4446], ["O", 0.9598, 0.6499, 0.9042], ["O", 0.9983, 0.5355, 0.5429], ["Ga", 0.9348, 0.2446, 0.8343], ["Mg", 0.8413, 0.3223, 0.6613], ["Mg", 0.4198, 0.5561, 0.8156], ["O", 0.3241, 0.6454, 0.5419], ["O", 0.9546, 0.29, 0.9502], ["Mg", 0.799, 0.569, 0.5657], ["O", 0.3158, 0.2693, 0.6994], ["O", 0.0734, 0.2569, 0.5488], ["Mg", 0.1028, 0.7037, 0.8667], ["O", 0.2293, 0.3787, 0.6197], ["O", 0.6975, 0.8223, 0.4679], ["Mg", 0.5779, 0.385, 0.5736], ["Mg", 0.831, 0.9148, 0.5063], ["Mg", 0.0452, 0.3905, 0.5046], ["Mg", 0.469, 0.1699, 0.8121], ["Mg", 0.1409, 0.6665, 0.7751], ["O", 0.0972, 0.2126, 0.8688], ["O", 0.4565, 0.5218, 0.4637], ["Ga", 0.446, 0.641, 0.726], ["Ga", 0.6192, 0.8349, 0.8414], ["O", 0.3145, 0.0696, 0.7828], ["Ga", 0.353, 0.4902, 0.5099], ["O", 0.9508, 0.6477, 0.4409], ["O", 0.2637, 0.0648, 0.9444], ["Mg", 0.1422, 0.0814, 0.8159], ["O", 0.3273, 0.5942, 0.6795], ["Ga", 0.0522, 0.7108, 0.5563], ["O", 0.0673, 0.278, 0.7924], ["Mg", 0.9469, 0.0417, 0.6806], ["O", 0.327, 0.8461, 0.6231], ["Ga", 0.6495, 0.5724, 0.6541], ["O", 0.4588, 0.6169, 0.976], ["O", 0.4275, 0.9198, 0.7113], ["Mg", 0.4342, 0.9011, 0.776], ["Mg", 0.767, 0.0831, 0.7553], ["O", 0.4776, 0.9657, 0.8519], ["Mg", 0.3832, 0.9633, 0.906], ["O", 0.1092, 0.659, 0.6114], ["Mg", 0.1472, 0.9427, 0.6054], ["Mg", 0.1725, 0.2044, 0.6548], ["O", 0.4822, 0.4765, 0.7532], ["Mg", 0.3126, 0.0829, 0.7201], ["O", 0.1563, 0.0217, 0.685], ["O", 0.6484, 0.0503, 0.9767], ["O", 0.1524, 0.0532, 0.442], ["O", 0.149, 0.5483, 0.9773], ["Ga", 0.9122, 0.8933, 0.8305], ["Mg", 0.329, 0.6416, 0.6092], ["O", 0.055, 0.8188, 0.9761], ["O", 0.5468, 0.1747, 0.5849], ["Mg", 0.612, 0.8926, 0.6864], ["Ga", 0.1429, 0.5533, 0.6933], ["O", 0.9796, 0.1929, 0.6355], ["Ga", 0.599, 0.0831, 0.5368], ["O", 0.7845, 0.0357, 0.5549], ["O", 0.2391, 0.2805, 0.9763], ["O", 0.8641, 0.7737, 0.5505], ["O", 0.6799, 0.5561, 0.439], ["O", 0.0169, 0.3416, 0.4419], ["Mg", 0.0814, 0.1532, 0.9262], ["O", 0.4164, 0.8573, 0.9542], ["O", 0.6195, 0.9212, 0.625], ["Mg", 0.3996, 0.3983, 0.659], ["O", 0.0963, 0.8983, 0.8486], ["Mg", 0.9105, 0.4613, 0.9134], ["O", 0.1495, 0.4821, 0.7473], ["O", 0.8943, 0.0716, 0.8093], ["O", 0.9522, 0.9053, 0.6277], ["O", 0.9135, 0.7302, 0.7982], ["Mg", 0.967, 0.3707, 0.7451], ["Ga", 0.6506, 0.3777, 0.7429], ["Mg", 0.1835, 0.3777, 0.837], ["O", 0.4292, 0.1568, 0.4431], ["O", 0.7833, 0.6705, 0.6259], ["O", 0.8326, 0.4837, 0.9753], ["Ga", 0.7876, 0.8776, 0.5986], ["O", 0.6567, 0.4009, 0.6825], ["Ga", 0.4471, 0.9928, 0.604], ["O", 0.3876, 0.3421, 0.5416], ["Mg", 0.7849, 0.5583, 0.8224], ["Mg", 0.5958, 0.6635, 0.4906], ["O", 0.9863, 0.4798, 0.6701], ["Mg", 0.897, 0.1987, 0.5792], ["Mg", 0.7716, 0.766, 0.75], ["O", 0.8095, 0.3804, 0.5956], ["O", 0.2148, 0.4337, 0.4709], ["O", 0.7966, 0.4785, 0.7646], ["Mg", 0.2551, 0.8422, 0.6837], ["O", 0.8701, 0.2157, 0.7169], ["O", 0.2059, 0.5791, 0.8339], ["Mg", 0.0373, 0.4486, 0.6057], ["O", 0.0919, 0.7326, 0.7068], ["O", 0.7532, 0.7623, 0.9754], ["Ga", 0.2501, 0.2601, 0.5717], ["O", 0.5525, 0.343, 0.9767], ["Mg", 0.3102, 0.3571, 0.756], ["Ga", 0.3317, 0.8275, 0.5226], ["O", 0.8533, 0.3952, 0.8571], ["O", 0.4661, 0.9393, 0.546], ["O", 0.6149, 0.6911, 0.7026], ["O", 0.2189, 0.7414, 0.4424], ["O", 0.6127, 0.2106, 0.7691], ["O", 0.369, 0.3441, 0.819], ["O", 0.9478, 0.0196, 0.95], ["Mg", 0.8861, 0.8239, 0.9235], ["O", 0.2758, 0.1028, 0.6036], ["O", 0.7541, 0.2657, 0.4404], ["O", 0.6317, 0.539, 0.5357]]}, "definitions": "The barrier for holes is the channel's valence edge less the insulator's, and that for electrons is the insulator's conduction edge less the channel's. By our own rule, the glass's valence edge passes over one filled level for every 20 anions, which in oxides usually puts it 0.2 to 0.7 eV under the highest, and with nitrogen can put it further. Its conduction edge passes over up to as many empty levels that are spread over fewer than ten atoms.", "run_times": ["r²SCAN and HSE06 on the channel's crystal in our DFT code (8 atoms): 9 s on 16 vCPUs (AMD EPYC).", "melt, quench and vibrations of the glass with PET-MAD, 6 runs (129 atoms): 2,548 to 2,621 s each on 4 vCPUs (AMD EPYC).", "r²SCAN relaxation of the glass in our DFT code, 6 runs (129 atoms): 105 to 604 s each on 16 vCPUs (AMD EPYC, Intel Xeon).", "levels of the glass in our DFT code, once with HSE06 and twice with dielectric-dependent PBE0, 6 runs (129 atoms): 422 to 652 s each on 16 vCPUs (AMD EPYC, Intel Xeon).", "melt and quench of the insulator on the channel with PET-MAD, 10 runs (251 atoms): 547 to 1,607 s each on 16 vCPUs (AMD EPYC, Intel Xeon).", "r²SCAN relaxation of the stack in our DFT code, 10 runs (251 atoms): 83 to 375 s each on 16 vCPUs (AMD EPYC, Intel Xeon)."]}